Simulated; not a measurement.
{"formula": "Sr2In", "space_group": "Cmcm", "property": "Bader charges", "method": {"name": "r²SCAN, with Bader's analysis of the density", "program": "our DFT code", "known_error": "In our tests on over 100 crystals, our DFT code's and VASP's mean charges of an element differed by 0.01 e in the median, and by about 0.3 e at most, in perchlorates, where our DFT code's match a calculation with all the electrons."}, "notes": ["A Bader charge is not an oxidation state: in a salt it's usually smaller, and in an alloy it also counts how the atoms share the space.", "Our own script averages the atoms' charges, and gives any maximum of the density on a bond between two like atoms of a non-metal or metalloid to those atoms.", "Electrons between the atoms, as in an electride, count as an atom's unless the density has a maximum there."], "caution": "Some of these results are doubtful; see the notes after them.", "values": {"mean_charges_e": {"Sr": null, "In": -1.74}, "mean_basin_volumes_Å3": {"Sr": 29.4, "In": 56.2}, "electrons_outside_the_atoms_per_formula_unit": null}, "structure": {"cell": {"a": 4.19, "b": 19.338, "c": 5.969}, "sites": [["Sr", "4c", 0, 0.0735, 0.25], ["Sr", "4c", 0, 0.788, 0.25], ["In", "4c", 0, 0.4274, 0.25]], "relaxed_in": "r²SCAN", "starting_structure": "a calculated one from the Alexandria database"}, "ground_state": {"method": "r²SCAN", "program": "our DFT code", "energy_above_hull_meV_per_atom": 87, "magnetic_order": "ferromagnetic", "kind_of_order_is_decided_in_this_method": false}, "notes_on_the_results": {"notes": ["The density has maxima away from the nuclei, whose 0.28 electrons per formula unit belong to no atom.", "Some are so faint that a small change of the density could remove them. Sr has +1.01 e with them and about +0.87 without, so its charge is not settled.", "The basins leave out 5% of the cell, where the density is under 0.001 electrons per bohr³ or belongs to no atom.", "The remaining notes are on the crystal's structure and ground state.", "Another structure of this formula, one built by analogy with a form of Eu₂In, in space group Pnma, lies 79 meV per atom below the crystal.", "DFT often gives a metal weak moments that the real one lacks, so this one's may not be real."]}, "run_times": {"this_property": ["Our DFT code, r²SCAN single point with Bader charges, 2 runs (6 atoms, 400 k-points, spin-polarised): 39 s each on 16 vCPUs (Intel Xeon)."]}}